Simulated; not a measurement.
{"formula": "WMoC2", "space_group": "Imm2", "property": "relaxed structure and formation energy", "method": {"name": "r²SCAN", "program": "our DFT code", "known_error": "On alloys and other crystals with few anions or none in our tests, it missed measured formation enthalpies by 0.05 eV per atom and volumes by 1.5% on average. Its competing phases and elements may have used any of our builds. Put on one zero, their energies agreed within 0.13 meV per atom in nine of ten, but about one magnetic run in fifty ended in another state."}, "notes": ["A learned potential took the relaxation's first steps, and DFT finished it. No distortion of lower symmetry was looked for, except any that an order of spins or orbitals brings, so the crystal may be unstable against one.", "The values with spin–orbit coupling rest on a further run, with no atom moved. All the others leave it out. In our tests on six compounds, our DFT code and VASP differed by 0.01 eV per atom on average in the coupling's effect on the formation energy.", "The hull is built from a list of measured and predicted phases of these elements, in the same method. Most of those were relaxed by a learned potential and then loosely by DFT, which in a few left the potential's cell as it was.", "In our tests the cohesive energies of 22 transition metals missed by 0.4 eV per atom on average, and a compound carries its elements' errors in proportion.", "The states at the Fermi level are averaged over about 0.1 eV.", "A label such as C1 counts that element's sites, in the structure's order.", "The formation energy is relative to bcc W, bcc Mo and graphite."], "values": {"formation_energy_eV_per_atom": -0.151, "energy_above_hull_meV_per_atom": 17, "cohesive_energy_eV_per_atom": 7.36, "band_gap_eV": 0.0, "states_at_fermi_level_per_eV_per_atom": 0.04, "unenhanced_sommerfeld_coefficient_mJ_per_K2_per_mol_of_atoms": 0.11, "density_g_per_cm3": 12.15, "volume_Å3_per_atom": 10.38, "magnetic_order": "none", "formation_energy_with_spin_orbit_eV_per_atom": -0.138, "band_gap_with_spin_orbit_eV": 0.0, "states_at_fermi_level_with_spin_orbit_per_eV_per_atom": 0.04, "dimensions_of_bonding": 3, "is_polar": true, "nearest_neighbours_Å": {"W–C": 2.19, "Mo–C": 2.2}, "neighbours": {"W": "6 C (4 at 2.19 and 2 at 2.21 Å), 4 W at 2.87 Å and 4 Mo at 2.90 Å [WC₆ trigonal prism]", "Mo": "6 C (4 at 2.20 and 2 at 2.22 Å), 4 Mo at 2.87 Å and 4 W at 2.90 Å [MoC₆ trigonal prism]", "C1": "4 W at 2.19 Å and 2 Mo at 2.22 Å", "C2": "4 Mo at 2.20 Å and 2 W at 2.21 Å"}, "lowest_mixture_of_other_formulas": [{"formula": "MoC", "space_group": "P-6m2", "share_of_atoms": 0.5, "formation_energy_eV_per_atom": -0.159, "structure_is_from": "the Materials Project"}, {"formula": "WC", "space_group": "P-6m2", "share_of_atoms": 0.5, "formation_energy_eV_per_atom": -0.177, "structure_is_from": "the Materials Project"}], "energy_above_that_mixture_meV_per_atom": 17}, "measured": ["Measured on MoWC2 (hexagonal, P-6m2): band gap 0 eV (a metal, no gap)."], "structure": {"cell": {"a": 2.868, "b": 2.872, "c": 10.082}, "sites": [["W", "2a", 0, 0, 0], ["Mo", "2b", 0, 0.5, 0.2504], ["C", "2a", 0, 0, 0.5818], ["C", "2b", 0, 0.5, 0.8336]], "relaxed_in": "r²SCAN", "before_relaxation": {"source": "a calculated one from the Alexandria database", "space_group": "Imm2", "cell": {"a": 2.884, "b": 2.888, "c": 10.125}, "sites": [["W", "2a", 0, 0, 0], ["Mo", "2b", 0, 0.5, 0.2504], ["C", "2a", 0, 0, 0.5817], ["C", "2b", 0, 0.5, 0.8334]]}}, "notes_on_the_results": {"notes": ["Through its 6 C, W shares faces with 2 W, edges with 2 W and 4 Mo, and corners with 4 W (W–C–W 136°) and 8 Mo. Through its 6 C, Mo shares faces with 2 Mo, edges with 4 W and 2 Mo, and corners with 8 W and 4 Mo (Mo–C–Mo 135°).", "Another structure of this formula, one from the Materials Project in space group Pmm2, lies 16 meV per atom below the crystal. That structure has a formation energy of −0.167 eV per atom and 10.4 Å³ per atom, and is listed with 4 atoms in its primitive cell. On its own mesh of k-points, that structure's gap is zero in r²SCAN.", "No lower state came from starting with parallel spins.", "It has no gap, as the valence and conduction bands overlap, by at least 0.34 eV.", "With spin–orbit coupling it has no gap, as the valence and conduction bands overlap by at least 0.38 eV. Without it there is none, as they overlap by at least 0.34 eV. The two overlaps come from different k-points, so a change in them needn't all be the coupling's."]}, "run_times": {"relaxation_and_ground_state": ["The learned potential PET-MAD, first guess at the structure, which DFT may not use (4 atoms): 10 s on 4 vCPUs (AMD EPYC).", "Our DFT code, r²SCAN single point, 4 runs (4 atoms): from 8 s to 22 s (both of those: 768 k-points, spin-polarised, light settings) on 4 vCPUs (Intel Xeon), summing to 49 s.", "Our DFT code, r²SCAN relaxation (4 atoms, 972 k-points, 6 steps): 28 s on 4 vCPUs (Intel Xeon).", "Our DFT code, r²SCAN relaxation (4 atoms, 6,480 k-points, 5 steps): 33 s on 16 vCPUs (Intel Xeon).", "Our DFT code, r²SCAN single point with band energies, 3 runs (4 atoms, 1,125 k-points): from 8 s (bands at 57 k-points) to 30 s (bands at 959 k-points) on 4 vCPUs (Intel Xeon), summing to 52 s.", "Our DFT code, r²SCAN single point with band energies (4 atoms, 1,125 k-points, bands at 2,831 k-points): 21 s on 16 vCPUs (Intel Xeon).", "Our DFT code, r²SCAN single point with density of states (4 atoms, 4,000 k-points): 29 s on 4 vCPUs (Intel Xeon).", "Our DFT code, r²SCAN+SOC single point with density of states (4 atoms, 4,000 k-points): 32 s on 16 vCPUs (Intel Xeon).", "Our DFT code, r²SCAN+SOC single point with band energies (4 atoms, 4,000 k-points, bands at 13 k-points): 23 s on 16 vCPUs (Intel Xeon).", "Together these used 40 vCPU-minutes."]}}